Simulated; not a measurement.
{"formula": "Ag2SiS3", "space_group": "Cc", "property": "surface energy and band edges", "of": {"face": "(1 1 0)", "terminations": ["S, with Ag at 0.15 Å beneath it as cut", "Ag, with S at 0.30 Å and Ag at 0.74 Å beneath it as cut"]}, "method": {"name": "r²SCAN on a slab", "program": "dft"}, "notes": ["The cut breaks 11.2 Ag–S (2.53 to 2.64 Å) bonds per nm², for the two new faces together.", "The slab's two sides differ, so its energy and stress are their means, and any pair of numbers is in the order of the terminations.", "The slab is bare and stoichiometric. A learned potential (PET-OMat) chose its cut.", "The remaining notes are on the crystal's structure and ground state.", "r²SCAN puts Cu's and Ag's filled d levels too high, so such a compound's gap is typically 0.6 to 1.1 eV too narrow, and can close."], "caution": "Some of these results are doubtful; see the notes after them.", "structure": {"cell": {"a": 6.601, "b": 12.344, "c": 6.428, "beta": 103.86}, "sites": [["Ag", "4a", 0, 0.0999, 0], ["Ag", "4a", 0.0319, 0.2621, 0.5146], ["Si", "4a", 0.4778, 0.0792, 0.4841], ["S", "4a", 0.1036, 0.4399, 0.3373], ["S", "4a", 0.1292, 0.282, 0.9156], ["S", "4a", 0.1543, 0.0806, 0.4098]], "relaxed_in": "r²SCAN", "starting_structure": "a calculated one from the Open Quantum Materials Database", "slab": {"atoms": 36, "thickness_A": 17.1, "surface_cell": {"a": 6.43, "b": 7.0, "gamma": 96.5}}}, "values": {"mean_surface_energy_J_per_m2": null, "ionisation_energy_eV": null, "electron_affinity_eV": null}, "ground_state": {"method": "r²SCAN", "program": "dft", "energy_above_hull_meV_per_atom": 14, "magnetic_order": "none"}, "notes_on_the_results": {"notes": ["As cut, the slab has an electric field inside, from a polar cut or from charge that passes between its sides, and it wasn't relaxed. Another termination of this face needn't have one. Such a field tilts a slab's levels, and makes its energy depend on its thickness. So its figures are unreliable, and none is given as a value.", "The remaining notes are on the crystal's structure and ground state.", "Started from a learned potential's guess instead, DFT relaxes the crystal into another form, with space group Cc and 20.89 Å³ per atom, which is 10 meV per atom lower.", "Another structure of this formula, one from the Materials Project in space group P2_1/c, lies 11 meV per atom below the crystal."], "on_the_method": {"known_error": "None applies, since it gives no value."}}, "run_times": {"this_property": ["The learned potential PET-OMat, first guess at the structure, which DFT may not use (12 atoms): 9 s on 4 vCPUs (AMD EPYC).", "The learned potential PET-OMat, screening and relaxations of candidate slabs, 5 runs (at most 128 atoms): from 81 s (1 face) to 7.7 min (14 faces) on 16 vCPUs (AMD EPYC), summing to 15 min.", "r²SCAN single point, 17 runs: from 12 s (24 atoms, 36 k-points) to 5.1 min (120 atoms, 35 k-points, cell with vacuum) on 16 vCPUs, summing to 32 min.", "r²SCAN single point, 9 runs: from 18 s (12 atoms, 4×4×4 k-mesh) to 51 s (24 atoms, 16 k-points, cell with vacuum) on 4 vCPUs (Intel Xeon), summing to 4.8 min.", "r²SCAN relaxation in a fixed cell, 3 runs (9 k-points, cell with vacuum): from 25 s (24 atoms, 7 steps) to 41 s (36 atoms, 8 steps) on 16 vCPUs (Intel Xeon), summing to 93 s.", "r²SCAN single point with band energies (36 atoms, 16 k-points, bands at 20 k-points, cell with vacuum): 93 s on 16 vCPUs (Intel Xeon).", "r²SCAN single point with band energies, 2 runs (12 atoms, bands at 1 k-point): 19 s (36 k-points) and 21 s (30 k-points) on 4 vCPUs (Intel Xeon).", "HSE06 single point with band energies (12 atoms, 36 k-points, bands at 2 k-points): 24 s on 16 vCPUs (Intel Xeon).", "HSE06 single point (24 atoms, 4 k-points, cell with vacuum): 17 s on 16 vCPUs (Intel Xeon).", "Together these used 14 vCPU-hours.", "These runs were for 9 cuts of its faces together."]}}